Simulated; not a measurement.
{"material": "amorphous Sn₆₅In₃₅ oxide", "nominal_atomic_percent": {"In": 12.39, "O": 64.6, "Sn": 23.01}, "how_its_cells_were_made": "The learned potential PET-MAD-S 1.6 cooled 6 melts of about 98 atoms (starting temperature 3500 to 3900 K) at 77 to 86 K/ps, with its pressure corrected to DFT's, to 45% of their starting temperature, and then to 300 K in a few ps. VASP, in r²SCAN+rVV10 without spin, then relaxed each glass's atoms and volume at 0 K. Springs kept the hot anions from pairing. So fast a quench leaves more disorder than a real glass has, and the composition may really crystallise or unmix.", "cell": "Number 4 of 6. One cell's values scatter about the glass's.", "atoms_in_the_cell": {"In": 12, "O": 62, "Sn": 22}, "structure": {"method": "A learned potential's quench, last relaxed in r²SCAN+rVV10 by our DFT code.", "cubic_cell_side_angstrom": 10.748, "positions_angstrom": {"In": [[3.48, 10.44, 9.55], [7.36, 0.53, 10.69], [4.29, 1.74, 1.52], [8.41, 0.23, 5.07], [1.89, 6.55, 4.5], [7.05, 5.32, 6.22], [8.98, 8.03, 7.36], [6.7, 7.29, 9.44], [9.97, 1.56, 1.95], [9.5, 4.92, 8.95], [6.68, 8.25, 4.81], [9.76, 4.18, 4.86]], "O": [[5.37, 4.07, 5.94], [9.7, 5.57, 3.21], [7.29, 9.72, 1.3], [8.31, 9.21, 3.84], [2.34, 10.65, 4.86], [2.79, 3.06, 2.73], [3.33, 6.49, 0.46], [5.33, 2.73, 3.14], [10.44, 5.22, 0.37], [8.33, 1.39, 3.35], [5.61, 6.86, 5.93], [2.89, 8.74, 8.37], [4.97, 4.5, 0.09], [6.79, 5.02, 2.1], [0.64, 8.16, 10.5], [2.3, 6.12, 8.06], [8.33, 6.89, 5.28], [0.27, 7.95, 4.72], [10.51, 0.01, 5.08], [9.45, 0.2, 0.42], [2.4, 8.51, 3.12], [2.8, 4.88, 5.38], [3.18, 3.52, 8.13], [7.75, 9.49, 6.49], [2.24, 4.19, 10.65], [4.93, 6.21, 8.6], [3.11, 7.97, 5.59], [7.75, 5.43, 10.32], [4.18, 5.65, 3.26], [0.28, 3.21, 3.4], [0.05, 9.28, 7.53], [10.64, 8.74, 2.18], [8.7, 4.06, 7.02], [5.83, 7.5, 0.57], [7.75, 3.95, 4.59], [5.34, 9.78, 5.53], [0.46, 3.66, 8.47], [5.23, 8.25, 3.16], [0.98, 0.66, 2.75], [3.13, 1.53, 10.57], [4.47, 10.73, 2.69], [3.28, 9.19, 0.61], [7.33, 0.59, 8.68], [9.3, 1.22, 6.85], [6.09, 3.21, 8.41], [4.41, 0.69, 7.83], [1.5, 6.09, 2.42], [0.36, 5.37, 5.81], [8.74, 3.35, 1.63], [3.59, 2.27, 5.26], [5.27, 10.71, 10.67], [5.54, 8.77, 8.27], [10.37, 6.67, 8.19], [0.52, 2.54, 0.67], [7.73, 6.41, 7.89], [8.49, 2.97, 9.56], [1.46, 0.8, 8.61], [1.01, 2.36, 6.03], [8.44, 8.52, 9.61], [6.6, 1.48, 6.3], [8.52, 7.34, 1.72], [6.42, 2.23, 0.86]], "Sn": [[7.92, 2.31, 7.72], [1.81, 1.9, 4.18], [7.24, 3.04, 2.9], [3.88, 9.47, 4.23], [5.07, 5.97, 1.57], [4.22, 7.54, 7.22], [1.59, 2.49, 9.73], [0.82, 9.68, 3.78], [5.28, 9.32, 1.38], [4.7, 2.51, 7.02], [1.95, 7.79, 1.23], [8.75, 5.38, 1.41], [3.49, 5.25, 9.55], [0.39, 0.5, 6.96], [9.17, 8.96, 0.67], [6.12, 10.43, 7.33], [1.09, 4.26, 1.64], [9.39, 7.5, 3.63], [1.61, 4.29, 6.92], [1.11, 7.87, 8.57], [6.72, 3.69, 10.26], [4.21, 3.95, 4.27]]}}, "density": {"method": "The volume that VASP's r²SCAN+rVV10 gave after the learned potential's quench.", "known_error": "It was 4% from the measured density (root mean square) in 45 oxide glasses and dense films.", "g_per_cm3": 6.66}, "thermal_conductivity": {"method": "Calculated by the harmonic theory of Allen and Feldman, in r²SCAN+rVV10 without spin, by our plane-wave PAW DFT code. That relaxed the cell's atoms again at its volume, to 0.003 eV/Å, and found its force constants by perturbation theory, at 500 eV and Γ. They were interpolated to 4×4×4 wavevectors, with the long-ranged forces of the Born charges. A mode's diffusivity sums its couplings to the others by the heat flux, and we gave that sum's delta function a Gaussian's standard deviation of 1.1 meV, which is four spacings of the lower half of the modes. The modes have Bose–Einstein statistics, and the structure is frozen at every temperature. Anharmonicity, the long free paths of sound waves, any electrons' heat and a film's interfaces are left out.", "known_error": "It usually reads low, and it failed its check on films. For about 55 bulk oxide glasses at room temperature, it gave a median 0.8 of the measured value, and 0.65 to 1.1 for eight in ten. About a quarter of those were measured as diffusivities, which we multiplied by our own heat capacities. For 19 oxide and nitride films the median was 0.8 too, but that range was 0.5 to 1.6, and it predicted the changes between one laboratory's films no better than assuming none. In–Zn and In–Ga–Zn oxides read 0.45 to 0.75, and no oxide of Hf or Zr could be checked. Other temperatures are nearly unchecked, and the cold values can be much lower still, as Si₃N₄'s was at 100 K.", "at_300_k_w_per_m_k": 0.804, "along_x_y_and_z_at_300_k_w_per_m_k": [0.836, 0.785, 0.792], "by_temperature_w_per_m_k": {"100 K": 0.444, "150 K": 0.585, "200 K": 0.684, "250 K": 0.755, "300 K": 0.804, "400 K": 0.865, "500 K": 0.899, "600 K": 0.919}}, "dielectric_response": {"method": "Perturbation theory in r²SCAN+rVV10 by our DFT code, on a shifted 2×2×2 mesh, with the ions' part from the harmonic modes at Γ. One soft mode can dominate that part in a cell.", "known_error": "These weren't themselves checked against measurements. In 356 oxide cells both constants were a median 2% above those of a method in VASP, whose static constant erred by about 25% against measured oxides. That one was 1.6 to 1.8 times too high for five of nine films with much La or Zr, and only 0.4 to 0.6 of the four highest measured constants, those of Nb₂O₅, SrTa₂O₆, LaLuO₃ and a bismuth borate.", "electronic_dielectric_constant": 4.3, "static_dielectric_constant": 16.4, "mean_born_charges_e": {"In": 3.4, "O": -2.1, "Sn": 4.05}}, "run_times": ["r²SCAN+rVV10 relaxation, perturbation theory with a field and Allen–Feldman sums in our DFT code (96 atoms): 551 s on 16 vCPUs (AMD EPYC)."]}